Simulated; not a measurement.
{"formula": "La4GeSbN", "space_group": "Cmcm", "property": "orbital make-up of the electronic states", "method": {"name": "r²SCAN+rVV10, with Löwdin's projections of the states", "program": "our DFT code", "known_error": "In our tests on 61 crystals, our DFT code and VASP agreed within 0.05 eV on a centre and 1 point on a share nine times in ten, but another choice of orbitals often changes a share by 10 to 60% of itself, and typically moves a centre by 0.1 eV, or by 0.3 for an early metal's d and 0.7 for a metal's p."}, "notes": ["Our DFT code projects the states on free atoms' orbitals, made orthogonal by Löwdin's method, and our own script averages over energy, so counts and shares are approximate.", "A shell's centre is the mean energy of the middle 80% of its filled states, over all its element's atoms, and its marks are the means around their 10% and 90% points. Its count includes its share of the bonds, so a formally empty shell has one too.", "What a shell has below the lowest energy that is counted, as in the 2s bands of N, O and F, is left out, so its count can be short.", "Energies are from the Fermi level, and states are counted down to −12 eV, or −17 for Ge 4s and Sb 5s. A shell may have gaps between its marks, so its centre is a mean and needn't be a level. Weight in a distant band can pull a mark far out, and the centre too.", "Densities of states are of both spins, and are converged to about 5%, except beside narrow peaks and in dips. Those at the Fermi level are averaged over about 0.1 eV, so beside a steep edge they take in its tail.", "The rest of the states lies in shells that aren't named, such as most elements' outer s, or in no orbital, as between the atoms. Most metals' empty p shells aren't projected on, so their neighbours' counts and shares take in part of that weight.", "The d shell of La is wide enough to take in part of the neighbours' states, so its weight in the filled states and at the Fermi level can be too high.", "The f shell of La is empty in the free atom, so its count is mixed in from other states, and its weight in the filled states and at the Fermi level depends much on the projection.", "These states are calculated without spin–orbit coupling, which would split Sb 5p.", "The remaining notes are on the crystal's structure and ground state.", "r²SCAN+rVV10 can give a metal moments that are too large, or that the real one lacks, and can choose the wrong order."], "caution": "The crystal's structure or ground state is in some doubt; see the notes after the results.", "structure": {"cell": {"a": 6.864, "b": 16.77, "c": 6.889}, "sites": [["La", "4c", 0, 0.0759, 0.25], ["La", "4c", 0, 0.4177, 0.25], ["La", "8d", 0.25, 0.25, 0], ["Ge", "4c", 0, 0.8855, 0.25], ["Sb", "4c", 0, 0.6086, 0.25], ["N", "4c", 0, 0.2252, 0.25]], "relaxed_in": "r²SCAN+rVV10", "starting_structure": "a calculated one from the Alexandria database"}, "values": {"filled_shells": {"La 5d": {"electrons_per_atom": 1.9, "centre_eV": -2.22, "lower_mark_eV": -5.6, "upper_mark_eV": -0.3}, "La 4f": {"electrons_per_atom": 0.2, "centre_eV": -1.96, "lower_mark_eV": -3.9, "upper_mark_eV": -0.3}, "Ge 4s": {"electrons_per_atom": 1.4, "centre_eV": -7.81, "lower_mark_eV": -8.1, "upper_mark_eV": -7.3}, "Ge 4p": {"electrons_per_atom": 3.1, "centre_eV": -1.6, "lower_mark_eV": -2.5, "upper_mark_eV": -0.9}, "Sb 5s": {"electrons_per_atom": 1.5, "centre_eV": -9.44, "lower_mark_eV": -9.7, "upper_mark_eV": -9.3}, "Sb 5p": {"electrons_per_atom": 3.7, "centre_eV": -2.71, "lower_mark_eV": -3.5, "upper_mark_eV": -1.9}, "N 2p": {"electrons_per_atom": 3.8, "centre_eV": -3.25, "lower_mark_eV": -4.2, "upper_mark_eV": -2.0}}, "states_at_the_fermi_level_per_eV_per_atom": 0.54, "mean_states_per_eV_per_atom_in_ranges_from_the_fermi_level": {"−1.5 to 0 eV": 0.42, "−0.3 to 0 eV": 0.53, "0 to 0.3 eV": 0.75, "0 to 1.5 eV": 1.14}, "shares_at_the_fermi_level_percent": {"La 5d": 78, "La 4f": 8, "Ge 4p": 5, "Sb 5p": 2, "N 2p": 2, "the rest": 5}, "states_at_the_fermi_level_per_eV_per_atom_of_its_element": {"La 5d": 0.74, "La 4f": 0.08, "Ge 4s": 0.006, "Ge 4p": 0.18, "Sb 5s": 0.005, "Sb 5p": 0.088, "N 2p": 0.072}}, "ground_state": {"method": "r²SCAN+rVV10", "program": "our DFT code", "energy_above_hull_meV_per_atom": 76, "magnetic_order": "ferromagnetic"}, "notes_on_the_results": {"notes": ["Within 1.5 eV of the Fermi level the density of states, per eV and atom and averaged over about 0.1 eV, is highest (3.18) at the upper end of that range. Within 1.5 eV of the Fermi level it is lowest (0.18) at −0.70 eV.", "The remaining notes are on the crystal's structure and ground state.", "Started from a learned potential's guess instead, DFT relaxes the crystal into another form, with space group Cmcm and 28.53 Å³ per atom, which is 3 meV per atom lower."]}, "run_times": {"this_property": ["Our DFT code, r²SCAN+rVV10 single point with density of states, 2 runs (14 atoms, 1,210-point k-mesh for the density of states, spin-polarised): 3.2 min (180 k-points) and 4.8 min (648 k-points) on 16 vCPUs (AMD EPYC)."]}}